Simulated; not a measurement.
{"formula": "Ag2CdZn3Ga2S8", "space_group": "P1", "property": "point defect", "of": {"defect": "S vacancy", "site": ["S", "1a", 0.3915, 0.0129, 0.0058]}, "method": {"name": "HSE06 supercell at one k-point, with the atoms held where r²SCAN left them after a search in PBEsol, and corrected for its size", "program": "VASP 6.6.1, with our DFT code for the band gap and the permittivities, and pydefect 0.10.1 for the correction", "known_error": "Seven anion vacancies' levels were 0.5 eV from measured ones on average."}, "notes": ["Only the nearest neighbours are listed, so longer bonds may be left out.", "The remaining notes are on the crystal's structure and ground state.", "r²SCAN puts Cu's and Ag's filled d levels too high, so such a compound's gap is typically 0.6 to 1.1 eV too narrow, and can close."], "caution": "Some of these results are doubtful; see the notes after them.", "structure": {"cell": {"a": 6.421, "b": 6.683, "c": 7.917, "alpha": 90.15, "beta": 90.03, "gamma": 89.86}, "sites": [["Ag", "1a", 0, 0, 0], ["Ag", "1a", 0.4882, 0.3203, 0.515], ["Cd", "1a", 0.9903, 0.4999, 0.2605], ["Zn", "1a", 0.4889, 0.8412, 0.2557], ["Zn", "1a", 0.4868, 0.833, 0.7584], ["Zn", "1a", 0.9888, 0.4995, 0.7581], ["Ga", "1a", 0.4896, 0.3445, 1.0032], ["Ga", "1a", 0.985, 0.9879, 0.5137], ["S", "1a", 0.3424, 0.9647, 0.5087], ["S", "1a", 0.3532, 0.5067, 0.775], ["S", "1a", 0.3851, 0.5047, 0.2431], ["S", "1a", 0.3915, 0.0129, 0.0058], ["S", "1a", 0.8438, 0.3524, 0.9934], ["S", "1a", 0.8523, 0.8547, 0.2726], ["S", "1a", 0.8528, 0.823, 0.7412], ["S", "1a", 0.8839, 0.3138, 0.5241]], "relaxed_in": "r²SCAN", "starting_structure": "a calculated one from the Materials Project"}, "values": {"host_band_gap_eV": 2.66, "stable_charges": [2, 0], "further_charges_may_be_stable": true, "transition_levels": [{"charges": "+2/0", "above_valence_band_eV": 1.21, "below_conduction_band_eV": 1.46}]}, "ground_state": {"method": "r²SCAN", "program": "our DFT code", "energy_above_hull_meV_per_atom": 8, "magnetic_order": "none"}, "notes_on_the_results": {"notes": ["Charges from +2 to −2 were calculated, in a supercell of 64 atoms whose images lie 12.2 Å apart. There, at one mean-value k-point, away from Γ, VASP relaxed 15 defect structures with PBEsol, and then, with r²SCAN, the best at each charge that the defect held. A relaxation stops, often at its first step in the second functional, once it is predicted to gain under 4 meV more in the first or 8 meV in the second, and that gain is counted. One that runs out of steps may have up to 50 meV left. The size correction (after Kumagai and Oba) uses a static permittivity of 8.6 to 9.0 by axis. Of three sites it is on the one that is lowest at a charge of +2, by 0.00 and 0.12 eV in PBEsol. Its other charges were started only there, and on another site its levels may differ. Of the eight sites that S has, only three were calculated.", "VASP then ran HSE06 on five of the defect's structures and on the perfect cell, with the atoms held. Those are the states that were stable in r²SCAN or might become so, and the hybrid hasn't tested any other charge. The valence-band top is the perfect cell's highest level, moved by r²SCAN's step from its k-point to the true top, and the gap of 2.7 eV is HSE06's by our DFT code.", "As the Fermi level rises through the gap, the defect's charge seems to go from +2 to 0. (+2/0) lies 1.21 eV above the valence-band top and 1.46 eV below the conduction-band bottom. It takes more than one electron at once (negative U), and there the charge +1 lies 0.42 eV higher. No negative state was found to be stable in the gap (though the crossing (0/−1) lies only 0.12 eV inside the conduction band).", "Counting from the valence-band top, the study from r²SCAN's energies, in the same gap, has (+2/0) at 1.09 eV; (0/−1) at 2.64 eV.", "At a charge of +2, its nearest Ga (at first 2.31 Å away) moves about 0.65 Å outwards, its 2 nearest Zn (at first 2.37 Å away) move about 0.8 Å outwards, and its nearest Ag (at first 2.52 Å away) moves about 0.6 Å outwards. At a charge of 0, one Ag atom nearby moves 1.2 Å towards the site, and then has 1 Ga at 2.56 Å, 1 Zn at 2.69 Å and 2 S at 2.70 to 2.81 Å.", "The study in r²SCAN has these doubts, which the hybrid hasn't tested. A separate search, for the crystal's doping limits, found this defect lower, with a formation energy at the valence-band top of 4.42 eV at a charge of −1 and 7.08 eV at −2, though perhaps on another site. So a stable charge or a level may be missing or wrong here.", "HSE06 often makes so wide a gap too narrow, by a few tenths of an eV or, in the widest, by over 2 eV, so levels may lie further from one edge or both than is given, and one just inside the true gap may be missed."]}, "run_times": {"this_property": ["Our DFT code, r²SCAN single point (16 atoms, 36 k-points): 23 s on 4 vCPUs (AMD EPYC).", "Our DFT code, HSE06 single point with band energies (16 atoms, 36 k-points, bands at 1 k-point): 5.1 min on 16 vCPUs (AMD EPYC).", "Our DFT code, r²SCAN single point with band energies (16 atoms, 60 k-points, bands at 4 k-points): 17 s on 16 vCPUs (AMD EPYC).", "Our DFT code, r²SCAN DFPT Γ-point phonons, permittivity and Born charges with their ground state (16 atoms, 48 k-points, further k-points of its own for the field's response): 3.4 min on 16 vCPUs (AMD EPYC).", "pydefect, finite-size charge corrections, 20 runs: 2 to 3 s each on 4 vCPUs, summing to 48 s.", "Its runs, timed or not, include those on the perfect crystal, and the semilocal search for the defect's structures."]}}